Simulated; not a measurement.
{"formula": "LaNiPdGa", "space_group": "R3m", "property": "orbital make-up of the electronic states", "method": {"name": "r²SCAN, with Löwdin's projections of the states", "program": "our DFT code", "known_error": "In our tests on 61 crystals, our DFT code and VASP agreed within 0.05 eV on a centre and 1 point on a share nine times in ten, but another choice of orbitals often changes a share by 10 to 60% of itself, and typically moves a centre by 0.1 eV, or by 0.3 for an early metal's d and 0.7 for a metal's p."}, "notes": ["Our DFT code projects the states on free atoms' orbitals, made orthogonal by Löwdin's method, and our own script averages over energy, so counts and shares are approximate.", "A shell's centre is the mean energy of the middle 80% of its filled states, over all its element's atoms, and its marks are the means around their 10% and 90% points. Its count includes its share of the bonds, so a formally empty shell has one too.", "Energies are from the Fermi level, and states are counted down to −12 eV, or −17 for La 5d, Ga 4s and Ga 4p. A shell may have gaps between its marks, so its centre is a mean and needn't be a level. Weight in a distant band can pull a mark far out, and the centre too.", "Densities of states are of both spins, and are converged to about 5%, except beside narrow peaks and in dips. Those at the Fermi level are averaged over about 0.1 eV, so beside a steep edge they take in its tail.", "The rest of the states lies in shells that aren't named, such as most elements' outer s, or in no orbital, as between the atoms. Most metals' empty p shells aren't projected on, so their neighbours' counts and shares take in part of that weight.", "The d shell of La is wide enough to take in part of the neighbours' states, so its weight in the filled states and at the Fermi level can be too high.", "The f shell of La is empty in the free atom, so its count is mixed in from other states, and its weight in the filled states and at the Fermi level depends much on the projection."], "structure": {"cell": {"a": 4.279, "c": 14.776}, "sites": [["La", "3a", 0, 0, 0], ["Ni", "3a", 0, 0, 0.2009], ["Pd", "3a", 0, 0, 0.796], ["Ga", "3a", 0, 0, 0.5107]], "relaxed_in": "r²SCAN", "starting_structure": "a calculated one from the Alexandria database"}, "values": {"filled_shells": {"La 5d": {"electrons_per_atom": 2.1, "centre_eV": -2.45, "lower_mark_eV": -5.9, "upper_mark_eV": -0.4}, "La 4f": {"electrons_per_atom": 0.2, "centre_eV": -1.93, "lower_mark_eV": -4.3, "upper_mark_eV": -0.3}, "Ni 3d": {"electrons_per_atom": 8.9, "centre_eV": -1.77, "lower_mark_eV": -3.1, "upper_mark_eV": -1.1}, "Pd 4d": {"electrons_per_atom": 9.2, "centre_eV": -3.65, "lower_mark_eV": -4.8, "upper_mark_eV": -1.9}, "Ga 4s": {"electrons_per_atom": 1.2, "centre_eV": -7.02, "lower_mark_eV": -8.2, "upper_mark_eV": -2.4}, "Ga 4p": {"electrons_per_atom": 2.3, "centre_eV": -2.85, "lower_mark_eV": -5.1, "upper_mark_eV": -0.5}}, "states_at_the_fermi_level_per_eV_per_atom": 0.63, "mean_states_per_eV_per_atom_in_ranges_from_the_fermi_level": {"−1.5 to 0 eV": 0.89, "−0.3 to 0 eV": 0.51, "0 to 0.3 eV": 0.71, "0 to 1.5 eV": 0.71}, "shares_at_the_fermi_level_percent": {"Ga 4p": 27, "La 5d": 27, "Ni 3d": 19, "Pd 4d": 7, "La 4f": 4, "Ga 4s": 1, "the rest": 14}, "states_at_the_fermi_level_per_eV_per_atom_of_its_element": {"La 5d": 0.67, "La 4f": 0.1, "Ni 3d": 0.49, "Pd 4d": 0.18, "Ga 4s": 0.033, "Ga 4p": 0.69}}, "ground_state": {"method": "r²SCAN", "program": "our DFT code", "energy_above_hull_meV_per_atom": 51, "magnetic_order": "none"}, "notes_on_the_results": {"notes": ["Within 1.5 eV of the Fermi level the density of states, per eV and atom and averaged over about 0.1 eV, is highest (3.26) at −1.45 eV. It stays above half of that from −1.78 to −1.32 eV, which reaches beyond those 1.5 eV. Within 1.5 eV of the Fermi level it is lowest (0.41) at −0.80 eV."]}, "run_times": {"this_property": ["Our DFT code, r²SCAN single point with density of states (4 atoms, 10×10×10 k-mesh, 18×18×18 k-mesh for the density of states): 63 s on 4 vCPUs (AMD EPYC)."]}}